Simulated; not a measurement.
{"formula": "Ba2RhO4", "space_group": "I4/mmm", "property": "surface energy and work function", "of": {"face": "(1 1 0)", "termination": "half a plane of O, with Ba2RhO2 at 1.42 Å beneath it as cut"}, "method": {"name": "r²SCAN on a slab", "program": "dft", "known_error": "In our r²SCAN tests on four faces of Fe and Ni, work functions were 0.25 to 1.0 eV too low, and Fe's mean surface energy matched measurement; other magnets' are untested."}, "notes": ["The slab was started in the crystal's magnetic order, and no other was tried at the face.", "The surface stress is rough: in our test on one face of a metal, it went from 0.8 to 1.9 N/m with the mesh and the thickness.", "The moments are sizes, for each element's outermost atoms, however deep those lie. Each is within a sphere whose radius is about 0.4 of its atom's shortest bond, so a change in that bond at the face changes the value by that alone.", "The cut leaves half of one plane on each side, and a face that ends in a whole plane can have very different values.", "The cut breaks 21.2 Ba–O (2.78 to 2.83 Å) and 5.3 Rh–O (2.00 Å) bonds per nm², for the two new faces together.", "The slab is bare and stoichiometric. A learned potential (PET-OMat) chose its cut and starting positions, from which r²SCAN relaxed it. A reconstruction may have been missed, and no other thickness was tried.", "The remaining notes are on the crystal's structure and ground state.", "Without a U, r²SCAN can turn an insulating oxide or halide with moments into a metal.", "r²SCAN can give a metal moments that are too large, or that the real one lacks, and can choose the wrong order."], "caution": "The crystal's structure or ground state is in some doubt; see the notes after the results.", "values": {"surface_energy_J_per_m2": 0.83, "work_function_eV": 4.17, "tensile_surface_stress_averaged_over_directions_N_per_m": 0.4, "outer_atoms_move_out_from_slab_middle_A": {"O": -0.17}, "moment_within_spheres_of_topmost_atoms_μB": {"Rh": 1.2}, "their_moment_within_spheres_in_the_crystal_μB": {"Rh": 0.59}}, "structure": {"cell": {"a": 4.005, "c": 13.319}, "sites": [["Ba", "4e", 0, 0, 0.3556], ["Rh", "2a", 0, 0, 0], ["O", "4c", 0, 0.5, 0], ["O", "4e", 0, 0, 0.1538]], "relaxed_in": "r²SCAN", "starting_structure": "a calculated one, made by putting other elements into a structure from the Materials Project or the Crystallography Open Database and relaxing it with the learned potential PET-OMat", "slab": {"atoms": 28, "thickness_A": 11.3, "surface_cell": {"a": 5.66, "b": 7.24, "gamma": 113.0}}}, "ground_state": {"method": "r²SCAN", "program": "dft", "energy_above_hull_meV_per_atom": 10, "magnetic_order": "ferromagnetic", "kind_of_order_is_decided_in_this_method": false}, "notes_on_the_results": {"notes": ["The slab has a gap of 0.18 eV, at whose middle the Fermi level is taken.", "The remaining notes are on the crystal's structure and ground state.", "The magnetic order is undecided, since the lowest states are too close to rank with confidence.", "The ground state leaves out spin–orbit coupling, which is strong on Rh, and can change or remove the moments, and with them the order and any gap."]}, "run_times": {"this_property": ["The learned potential PET-OMat, first guess at the structure, which DFT may not use (7 atoms): 10 s on 4 vCPUs (Intel Xeon).", "The learned potential PET-OMat, screening and relaxations of candidate slabs, 3 runs (at most 96 atoms): from 42 s (1 face) to 3.2 min (13 faces) on 16 vCPUs, summing to 4.8 min.", "r²SCAN relaxation in a fixed cell, 5 runs (spin-polarised, cell with vacuum): from 18 s (14 atoms, 81 k-points, 4 steps) to 3.6 min (42 atoms, 25 k-points, 8 steps) on 16 vCPUs (AMD EPYC), summing to 9.2 min.", "r²SCAN single point, 9 runs (spin-polarised): from 20 s (14 atoms, 196 k-points, cell with vacuum) to 3.5 min (42 atoms, 56 k-points, cell with vacuum) on 16 vCPUs (AMD EPYC), summing to 12 min.", "r²SCAN single point with band energies (28 atoms, 100 k-points, bands at 26 k-points, spin-polarised, cell with vacuum): 2.5 min on 16 vCPUs (AMD EPYC).", "Together these used 7.7 vCPU-hours.", "These runs were for 5 cuts of its faces together."]}}